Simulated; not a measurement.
{"material": "amorphous Si₅₅H₄₅ at 2.042 g/cm³", "nominal_atomic_percent": {"H": 45.0, "Si": 55.0}, "how_its_cells_were_made": "Learned potentials (NEPs) cooled 6 melts of about 147 atoms (starting temperature 1900 to 2100 K) at 4.2 to 270 K/ps, at the stated density. Of several coolings of each, the amorphous one of lowest energy was annealed by the learned potential PET-MAD. The amorphous ones were 6 from NEP89. VASP, in r²SCAN+rVV10 without spin, then relaxed each glass's atoms at 0 K. Springs hindered gas molecules from forming while it was hot. The density is an input. So fast a quench leaves far more dangling bonds than a real film has, and the composition may really crystallise or unmix.", "cell": "Number 3 of 6. One cell's values scatter about the glass's.", "atoms_in_the_cell": {"H": 66, "Si": 81}, "structure": {"method": "A learned potential's quench, last relaxed in r²SCAN+rVV10 by our DFT code.", "cubic_cell_side_angstrom": 12.394, "positions_angstrom": {"H": [[10.93, 4.54, 1.68], [11.54, 2.34, 2.56], [7.26, 5.13, 11.59], [2.94, 2.25, 4.21], [0.42, 4.23, 7.04], [3.99, 0.3, 4.74], [9.91, 8.89, 2.14], [10.63, 0.97, 11.99], [2.8, 10.8, 11.91], [9.2, 11.08, 11.91], [8.7, 0.47, 0.94], [3.96, 4.02, 0.22], [4.86, 2.84, 1.86], [1.76, 7.68, 12.35], [8.45, 1.36, 6.62], [10.09, 6.87, 11.63], [12.38, 2.28, 10.99], [10.56, 9.31, 0.3], [9.33, 9.79, 4.68], [1.27, 8.17, 5.31], [1.52, 4.74, 12.39], [7.83, 3.56, 6.5], [12.18, 6.41, 0.38], [11.71, 5.09, 4.04], [5.85, 12.05, 4.08], [8.28, 9.73, 7.88], [4.22, 8.07, 12.28], [9.23, 4.76, 11.92], [8.32, 6.69, 10.07], [9.17, 10.79, 2.03], [0.15, 12.37, 0.95], [7.19, 4.11, 1.21], [8.54, 9.55, 0.93], [7.57, 9.43, 3.08], [4.99, 9.37, 11.07], [9.18, 2.75, 1.18], [8.44, 5.72, 0.77], [4.18, 7.41, 8.68], [7.65, 4.38, 4.06], [10.34, 6.62, 1.43], [8.22, 7.13, 2.67], [5.03, 2.35, 5.51], [11.01, 10.37, 3.24], [1.33, 10.16, 10.57], [3.9, 1.76, 0.75], [10.92, 0.0, 1.7], [5.93, 7.11, 11.12], [12.33, 11.28, 9.09], [9.46, 2.72, 7.99], [9.1, 4.64, 2.32], [7.07, 2.33, 4.61], [6.12, 4.39, 5.74], [6.89, 8.9, 9.7], [7.27, 2.07, 2.44], [10.1, 12.1, 4.88], [7.03, 12.11, 2.18], [12.33, 10.65, 11.91], [9.31, 11.39, 6.7], [7.59, 10.89, 10.13], [11.0, 0.86, 9.36], [0.93, 0.21, 10.73], [3.18, 5.98, 12.31], [1.65, 9.45, 1.13], [10.35, 1.05, 6.96], [3.04, 8.47, 10.66], [4.94, 0.95, 2.66]], "Si": [[11.62, 9.38, 11.65], [9.12, 7.68, 10.84], [10.94, 6.98, 6.25], [9.07, 0.59, 4.18], [9.76, 5.63, 7.59], [3.8, 7.0, 0.8], [9.82, 3.89, 10.87], [2.43, 1.85, 0.63], [5.77, 12.16, 12.01], [4.16, 0.26, 10.41], [6.94, 1.72, 11.65], [5.41, 6.87, 4.28], [6.52, 3.07, 8.51], [2.06, 1.18, 10.82], [8.53, 0.1, 7.42], [4.24, 4.36, 11.21], [5.53, 6.03, 2.07], [11.14, 5.0, 9.34], [5.83, 9.85, 12.2], [4.81, 4.0, 2.78], [3.8, 10.94, 8.86], [11.19, 2.34, 11.87], [2.6, 5.01, 9.71], [9.49, 6.82, 4.44], [5.22, 1.8, 7.1], [7.12, 8.86, 8.24], [0.26, 11.7, 7.7], [11.75, 3.33, 1.48], [1.55, 3.91, 1.23], [5.14, 2.41, 10.3], [2.93, 2.01, 7.35], [12.29, 3.35, 8.15], [2.87, 11.82, 5.17], [2.01, 2.68, 5.3], [7.09, 11.88, 4.88], [7.84, 9.68, 4.53], [10.34, 9.27, 9.69], [7.68, 6.76, 7.47], [9.3, 3.52, 6.75], [7.75, 8.64, 0.08], [1.44, 0.07, 1.7], [7.42, 7.49, 5.25], [6.12, 5.66, 10.82], [7.58, 6.75, 1.38], [9.54, 0.59, 9.41], [3.74, 9.75, 5.6], [0.1, 6.15, 4.78], [2.58, 10.6, 0.97], [4.2, 8.69, 3.62], [12.17, 10.1, 4.13], [1.9, 2.88, 9.2], [0.92, 12.14, 3.93], [7.69, 2.73, 1.18], [0.33, 7.94, 3.25], [12.33, 1.68, 4.94], [2.48, 12.15, 7.41], [11.27, 10.61, 6.21], [2.34, 8.08, 6.33], [2.68, 5.0, 2.96], [9.14, 4.59, 3.78], [11.79, 1.32, 7.14], [6.01, 3.36, 4.69], [4.08, 6.0, 8.17], [9.49, 12.23, 2.03], [9.03, 11.05, 10.44], [0.41, 7.38, 11.84], [8.3, 2.43, 9.91], [5.57, 12.23, 1.93], [2.01, 4.94, 5.14], [10.55, 7.62, 2.5], [1.1, 8.09, 8.3], [5.31, 10.08, 7.34], [0.66, 6.33, 9.79], [10.13, 2.66, 4.72], [2.31, 9.41, 9.77], [4.67, 10.12, 1.85], [6.23, 5.33, 8.54], [6.31, 12.14, 7.03], [3.72, 6.26, 5.89], [2.51, 7.36, 2.63], [11.4, 8.83, 7.6]]}}, "density": {"method": "It's an input.", "g_per_cm3": 2.04}, "pressure": {"method": "The static pressure at that density, in r²SCAN+rVV10 by our DFT code.", "known_error": "It was within 1.5 GPa of VASP's in 19 films. It depends on the quench, and isn't a prediction of a deposited film's stress.", "gpa": 5.8}, "thermal_conductivity": {"method": "Calculated by the harmonic theory of Allen and Feldman, in r²SCAN+rVV10 without spin, by our plane-wave PAW DFT code. That relaxed the cell's atoms again at its volume, to 0.003 eV/Å, and found its force constants by perturbation theory, at 500 eV and the k-point (¼, ¼, ¼). They were interpolated to 4×4×4 wavevectors, with the long-ranged forces of the Born charges. A mode's diffusivity sums its couplings to the others by the heat flux, and we gave that sum's delta function a Gaussian's standard deviation of 1.1 meV, which is four spacings of the lower half of the modes. The modes have Bose–Einstein statistics, and the structure is frozen at every temperature. Anharmonicity, the long free paths of sound waves, any electrons' heat and a film's interfaces are left out.", "known_error": "It failed its check, and can read far too low. For 17 films of silicon nitride, silicon and carbon at room temperature, it gave a median 0.7 of the measured value, and 0.4 to 1.0 for eight in ten. It told them apart no better than one constant does. Hydrogenated silicon came out at a third of the measured value, and a bulk diamond-like carbon at under a tenth. Three carbon films read 0.8 to 1.5 at room temperature, and 0.4 to 0.9 at 100 K.", "at_300_k_w_per_m_k": 0.575, "along_x_y_and_z_at_300_k_w_per_m_k": [0.61, 0.614, 0.502], "by_temperature_w_per_m_k": {"100 K": 0.347, "150 K": 0.44, "200 K": 0.502, "250 K": 0.545, "300 K": 0.575, "400 K": 0.612, "500 K": 0.632, "600 K": 0.644}}, "dielectric_response": {"method": "Perturbation theory in r²SCAN+rVV10 by our DFT code, on a shifted 2×2×2 mesh, with the ions' part from the harmonic modes at Γ. One soft mode can dominate that part in a cell.", "known_error": "These weren't checked against measurements, and defect levels in a quenched cell's gap can inflate them. In 16 cells the electronic constant was a median 7% above that of a method in VASP, and the static one 11%.", "electronic_dielectric_constant": 10.1, "static_dielectric_constant": 12.6, "mean_born_charges_e": {"H": -0.57, "Si": 0.46}}, "run_times": ["r²SCAN+rVV10 relaxation, perturbation theory with a field and Allen–Feldman sums in our DFT code (147 atoms): 1,929 s on 16 vCPUs (AMD EPYC)."]}